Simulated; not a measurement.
{"material": "amorphous As₂₄Ga₅Se₇₁", "family": "selector and phase-change alloys", "design": {"base": "Se", "second": "As", "second_percent": 24, "third": "Ga", "third_percent": 5, "fourth": null, "fourth_percent": 0}, "nominal_atomic_percent": {"As": 24.0, "Ga": 5.0, "Se": 71.0}, "method": "One cell of this glass, which learned potentials quenched from the melt and DFT then relaxed. One cell's values scatter about the glass's. The melts were cooled under a load, which was chosen to bring six trial glasses near their measured densities. So fast a quench leaves more disorder than a real glass has, and the composition may really crystallise or unmix. VASP then calculated the cells in r²SCAN+rVV10 at one k-point, without spin. A cell counts as relaxed if no force is over 0.15 eV/Å. A learned potential proposes how the ions follow a strain or a field, and directions in which it slides are pinned. That can leave one cell's modulus a fifth too high. The moduli are Voigt's averages, an upper bound. Neighbours are counted within 0.4 Å of the sum of their covalent radii but not across four-membered rings, and their means are over the atoms. The mean bond length averages each kind of bond's median. The formation energy is from the elements' crystals and molecules, whose runs had their own cutoff and k-meshes, with no correction. The electrons' responses are plain r²SCAN's. The spectrum is of independent electrons on a finer mesh, with the empty bands raised by HSE06's shift. Tauc's line is fitted where α is 100,000 to 400,000 per cm. The index is at 1550 nm, from that spectrum alone. The index leaves out the defects' absorption, below the Tauc gap or under 0.25 eV in r²SCAN. A nearly gapless cell's index can be a fifth from the others'.", "check_against_measurements": {"summary": "Against measurements on chalcogenide films and glasses, this method's mean error, and its root-mean-square error in a change, were: density 3% low and 4% (32 cases, and 1 with no value); Young's modulus 14% low and 20% (32 cases); index 7% high and 11% (18 cases); dielectric constant κ 4% high and 24% (8 cases, and 2 with no value); Tauc gap 22% low and 29% (27 cases). Over amorphous materials of all sorts, they were 1% high and 2% for 50 bond lengths, and 1% high and 13% for 53 coordination numbers. Between like materials the Tauc gap did no better than predicting no change. There were too few cases to judge dielectric constant κ. No formation energy or thermal conductivity was compared.", "properties": {"density": {"bar": "met", "least_change_taken_as_resolved": "10%"}, "Young's modulus": {"bar": "missed, with an error in a change of 20%, against a bar of 13% and 44% for predicting no change", "least_change_taken_as_resolved": "22%"}, "refractive index": {"bar": "missed, with an error in a change of 11%, against a bar of 3.5% and 22% for predicting no change", "least_change_taken_as_resolved": "13%"}, "mean bond length": {"bar": "missed, with an error in a change of 2.7% among films, against a bar of 2% and 22% for predicting no change", "least_change_taken_as_resolved": "4%"}, "mean coordination number": {"bar": "missed, with an error in a change of 13% (15% among films), against a bar of 10% and 69% for predicting no change", "least_change_taken_as_resolved": "17%"}}, "failed": {"Tauc gap, between like materials": "an error in a change of 29%, against a bar of 9% and 24% for predicting no change"}}, "atoms_in_the_cell": {"As": 25, "Ga": 5, "Se": 73}, "density_g_per_cm3": 4.505, "youngs_modulus_gpa": 18.123, "mean_coordination": 2.369, "mean_bond_length_angstrom": 2.418, "formation_energy_ev_per_atom": -0.055, "refractive_index": 2.908, "tauc_gap_ev": 1.427, "bulk_modulus_gpa": 15.486, "shear_modulus_gpa": 6.944, "hse06_gap_between_levels_at_gamma_ev": 0.262, "failures": ["It gave no response to a field. Its gap in r²SCAN is under 0.25 eV, which is too narrow for a finite field."], "structure_from_the_learned_potential": {"cubic_cell_side_angstrom": 14.287, "positions_angstrom": {"As": [[12.772, 7.429, 10.938], [3.502, 12.39, 2.27], [12.864, 5.023, 5.819], [13.978, 6.623, 2.683], [12.096, 8.549, 7.762], [0.084, 11.602, 0.24], [8.439, 1.324, 3.861], [2.499, 1.322, 1.99], [11.46, 13.796, 9.52], [7.299, 5.047, 1.587], [0.077, 3.487, 2.088], [7.69, 7.262, 4.328], [3.486, 4.213, 10.374], [13.871, 12.44, 7.679], [7.584, 1.137, 8.295], [7.236, 9.768, 7.973], [0.78, 1.849, 5.322], [10.287, 13.564, 12.969], [4.347, 11.044, 8.61], [13.297, 0.68, 0.036], [7.871, 5.134, 12.678], [2.135, 9.137, 2.396], [2.947, 5.683, 5.551], [6.081, 0.874, 14.034], [11.153, 0.252, 5.509]], "Ga": [[4.77, 9.662, 5.157], [3.221, 13.216, 5.534], [8.485, 11.657, 10.686], [5.753, 12.358, 11.968], [4.383, 1.793, 6.702]], "Se": [[7.741, 4.85, 3.909], [11.788, 5.806, 2.045], [10.739, 2.054, 3.886], [11.975, 11.745, 6.295], [1.71, 5.571, 11.422], [5.348, 1.683, 8.932], [12.663, 11.671, 9.578], [8.888, 2.999, 13.115], [8.641, 7.735, 7.952], [6.681, 10.243, 11.415], [13.859, 1.096, 2.389], [10.492, 11.409, 12.004], [11.89, 0.574, 11.654], [8.995, 3.394, 1.192], [9.643, 6.717, 12.969], [12.326, 12.842, 4.238], [5.086, 4.041, 1.415], [4.981, 10.628, 2.917], [4.045, 7.497, 8.48], [0.941, 13.664, 13.625], [4.459, 4.227, 6.832], [5.192, 1.712, 1.971], [11.837, 13.16, 0.595], [8.954, 11.348, 8.343], [13.26, 0.466, 8.255], [13.108, 8.467, 13.102], [14.193, 9.246, 8.449], [2.913, 12.784, 9.445], [10.192, 2.971, 6.95], [12.852, 4.35, 0.463], [7.854, 3.075, 6.856], [0.273, 2.411, 11.266], [1.831, 3.11, 0.503], [8.834, 13.811, 5.428], [8.286, 12.21, 2.762], [11.527, 5.63, 12.009], [12.24, 6.002, 7.909], [2.501, 10.828, 0.608], [2.12, 0.618, 6.997], [5.292, 0.043, 5.281], [7.223, 6.52, 6.587], [3.091, 10.906, 6.517], [5.672, 12.832, 0.064], [4.617, 3.683, 12.459], [13.992, 9.017, 2.205], [10.518, 9.632, 3.637], [3.269, 9.253, 9.788], [2.003, 6.986, 7.319], [0.489, 3.745, 6.779], [7.068, 10.195, 5.626], [4.914, 7.178, 1.278], [14.203, 10.483, 12.43], [7.419, 13.815, 11.057], [6.648, 7.126, 10.439], [14.132, 4.565, 10.431], [10.486, 9.765, 1.313], [10.449, 3.664, 9.191], [8.562, 0.075, 1.758], [7.467, 4.911, 10.329], [4.134, 1.351, 12.675], [10.934, 8.556, 9.94], [1.672, 12.527, 3.831], [4.396, 7.342, 4.511], [2.611, 2.695, 3.974], [3.365, 12.394, 11.715], [8.332, 10.817, 0.924], [2.241, 2.157, 10.029], [2.581, 7.256, 0.954], [4.884, 7.028, 12.011], [5.791, 8.394, 13.755], [10.129, 7.429, 4.353], [13.862, 7.084, 5.032], [8.993, 2.019, 10.169]]}}, "structure_relaxed_by_dft": {"cubic_cell_side_angstrom": 14.332, "positions_angstrom": {"As": [[12.792, 7.377, 11.051], [3.62, 12.406, 2.393], [12.894, 5.124, 5.767], [13.947, 6.698, 2.566], [12.305, 8.582, 7.805], [0.098, 11.564, 0.226], [8.468, 1.039, 3.754], [2.169, 1.239, 2.036], [11.568, 13.679, 9.711], [7.291, 5.015, 1.588], [14.296, 3.588, 2.089], [7.683, 7.213, 4.318], [3.463, 4.645, 10.472], [13.98, 12.651, 7.654], [7.737, 1.027, 8.244], [7.253, 9.815, 8.05], [0.769, 1.922, 5.409], [10.342, 13.677, 13.063], [4.269, 11.394, 8.63], [13.375, 0.672, 0.002], [7.834, 5.222, 12.725], [2.15, 9.221, 2.44], [2.895, 5.583, 5.755], [6.015, 0.959, 14.004], [11.285, 0.166, 5.33]], "Ga": [[4.699, 9.63, 5.329], [3.172, 13.324, 5.54], [8.608, 11.698, 10.755], [5.883, 12.479, 11.891], [4.469, 1.72, 6.74]], "Se": [[7.751, 4.819, 3.918], [11.734, 5.833, 2.021], [10.753, 1.836, 3.612], [12.113, 11.765, 6.345], [1.649, 5.588, 11.836], [5.466, 1.41, 8.928], [13.042, 11.712, 9.645], [8.904, 3.097, 13.073], [8.65, 7.792, 7.882], [6.763, 10.332, 11.488], [13.962, 1.068, 2.443], [10.659, 11.543, 12.034], [11.977, 0.632, 11.752], [8.947, 3.352, 1.145], [9.522, 6.921, 12.986], [12.458, 12.677, 4.2], [5.05, 3.998, 1.416], [4.809, 10.373, 2.96], [4.143, 7.862, 8.228], [0.95, 13.674, 13.687], [4.528, 4.143, 6.92], [5.211, 1.707, 1.886], [11.894, 13.251, 0.652], [9.056, 11.313, 8.415], [13.204, 0.518, 8.363], [13.155, 8.412, 13.213], [0.097, 9.178, 8.628], [2.545, 12.776, 9.515], [10.212, 2.952, 6.808], [12.767, 4.355, 0.456], [7.855, 2.936, 6.761], [0.671, 2.297, 11.251], [1.676, 3.062, 0.488], [9.02, 13.647, 5.344], [7.835, 11.891, 2.483], [11.406, 5.735, 12.189], [12.314, 6.076, 7.893], [2.531, 10.971, 0.677], [2.142, 0.683, 7.043], [5.243, 0.058, 5.15], [7.183, 6.528, 6.623], [3.028, 11.032, 6.563], [5.333, 13.018, 14.21], [4.751, 3.865, 12.429], [13.972, 9.096, 2.127], [10.559, 9.659, 3.963], [3.418, 9.426, 9.783], [2.11, 6.722, 7.767], [0.4, 3.824, 6.865], [6.967, 10.271, 5.716], [4.911, 7.119, 1.222], [0.195, 10.259, 12.543], [7.647, 13.902, 11.169], [6.719, 7.201, 10.395], [14.154, 4.445, 10.898], [10.863, 9.821, 1.672], [10.424, 3.701, 9.037], [8.307, 14.083, 1.659], [7.512, 4.977, 10.346], [4.04, 1.642, 12.685], [11.072, 8.59, 9.926], [1.669, 12.623, 3.799], [4.104, 7.372, 4.599], [2.525, 2.714, 3.955], [3.493, 12.857, 11.695], [8.612, 10.447, 0.914], [2.424, 2.628, 9.713], [2.581, 7.355, 0.958], [4.928, 7.21, 11.975], [5.826, 8.429, 13.827], [10.109, 7.4, 4.452], [13.898, 7.145, 4.935], [9.082, 2.039, 10.095]]}}, "run_times": ["melt and quench on a learned NEP in LAMMPS, and an anneal on PET-MAD-S 1.6, 6 runs (97 to 103 atoms): 1,037 to 1,305 s each on 4 vCPUs (AMD EPYC).", "r²SCAN+rVV10 relaxation in VASP, 6 runs (97 to 103 atoms): 551 to 3,371 s each on 16 vCPUs (AMD EPYC, Intel Xeon).", "a step, with no result, 4 runs: 73 to 168 s each on 16 vCPUs (AMD EPYC, Intel Xeon).", "r²SCAN+rVV10 elastic constants in VASP, 6 runs (97 to 103 atoms): 599 to 1,605 s each on 16 vCPUs (AMD EPYC, Intel Xeon).", "HSE06 levels in VASP, 4 runs (97 to 103 atoms): 160 to 4,126 s each on 16 vCPUs (AMD EPYC).", "r²SCAN optical spectrum in VASP, 4 runs (97 to 103 atoms): 558 to 734 s each on 16 vCPUs (AMD EPYC, Intel Xeon)."]}